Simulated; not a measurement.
{"formula": "CaRhPN", "space_group": "P4/nmm", "property": "relaxed structure and formation energy", "method": {"name": "r²SCAN", "program": "dft", "known_error": "On compounds other than oxides and halides in our tests, it missed measured formation enthalpies by 0.06 eV per atom and volumes by 1.6% on average. Its competing phases and elements may have used any of our builds. Put on one zero, their energies agreed within 0.13 meV per atom in nine of ten, but about one magnetic run in fifty ended in another state."}, "notes": ["A learned potential took the relaxation's first steps, and DFT finished it. No distortion of lower symmetry was looked for, except any that an order of spins or orbitals brings, so the crystal may be unstable against one.", "The hull is built from a list of measured and predicted phases of these elements, in the same method. Most of those were relaxed by a learned potential and then loosely by DFT, which in a few left the potential's cell as it was.", "In our tests the cohesive energies of 22 transition metals missed by 0.4 eV per atom on average, and a compound carries its elements' errors in proportion.", "The states at the Fermi level are averaged over about 0.1 eV.", "The formation energy is relative to fcc Ca, fcc Rh, black P (measured enthalpies usually start from red P or else from white P, which lies higher) and N₂ molecules.", "Our list of phases has no other structure of this formula, so none was compared."], "structure": {"origin_choice": 2, "cell": {"a": 3.84, "c": 8.089}, "sites": [["Ca", "2c", 0.25, 0.25, 0.3495], ["Rh", "2a", 0.75, 0.25, 0], ["P", "2c", 0.25, 0.25, 0.8377], ["N", "2c", 0.25, 0.25, 0.6375]], "relaxed_in": "r²SCAN", "before_relaxation": {"source": "a guess, made by putting other elements into another crystal's structure, and relaxing or resizing it with learned potentials", "space_group": "P4/nmm", "origin_choice": 2, "cell": {"a": 3.819, "c": 8.131}, "sites": [["Ca", "2c", 0.25, 0.25, 0.3497], ["Rh", "2a", 0.75, 0.25, 0], ["P", "2c", 0.25, 0.25, 0.8363], ["N", "2c", 0.25, 0.25, 0.6375]]}}, "values": {"formation_energy_eV_per_atom": -1.239, "energy_above_hull_meV_per_atom": 0, "cohesive_energy_eV_per_atom": 5.16, "band_gap_eV": 0.0, "states_at_fermi_level_per_eV_per_atom": 0.19, "unenhanced_sommerfeld_coefficient_mJ_per_K2_per_mol_of_atoms": 0.44, "density_g_per_cm3": 5.24, "volume_Å3_per_atom": 14.91, "magnetic_order": "none", "dimensions_of_bonding": 3, "is_polar": false, "nearest_neighbours_Å": {"P–N": 1.62, "Ca–N": 2.33, "Rh–P": 2.33}, "neighbours": {"Ca": "5 N (1 at 2.33 and 4 at 2.72 Å)", "Rh": "4 P at 2.33 Å and 4 Rh at 2.71 Å [RhP₄ tetrahedron]", "P": "1 N at 1.62 Å and 4 Rh at 2.33 Å", "N": "1 P at 1.62 Å and 5 Ca (1 at 2.33 and 4 at 2.72 Å)"}, "shortest_distances_of_other_pairs_Å": {"Ca–Rh": 3.42, "Ca–Ca": 3.65}, "lowest_mixture_of_other_formulas": [{"formula": "Ca2PN3", "space_group": "Cmce", "share_of_atoms": 0.5, "formation_energy_eV_per_atom": -1.33, "structure_is_from": "the Materials Project"}, {"formula": "Ca5Rh19P12", "space_group": "P-62m", "share_of_atoms": 0.429, "formation_energy_eV_per_atom": -1.03, "structure_is_from": "the Materials Project"}, {"formula": "CaRhP", "space_group": "P2_13", "share_of_atoms": 0.071, "formation_energy_eV_per_atom": -1.158, "structure_is_from": "OQMD"}], "energy_above_that_mixture_meV_per_atom": -50}, "notes_on_the_results": {"notes": ["Through its 5 N, Ca shares edges with 8 Ca, and corners with 4 Ca (Ca–N–Ca 176°). That count leaves out Rh and P.", "The relaxed crystal is itself among the listed phases, one built by analogy with a form of CaNiPN.", "No moments survive from a start with parallel spins.", "Its electrons could fill whole bands, but these overlap the next by at least 1.55 eV."]}, "run_times": {"relaxation_and_ground_state": ["The learned potential PET-MAD, first guess at the structure, which DFT may not use (8 atoms): 13 s on 4 vCPUs (AMD EPYC).", "r²SCAN single point, 4 runs (8 atoms): from 6 s (294 k-points, light settings) to 10 s (294 k-points, spin-polarised, light settings) on 4 vCPUs (AMD EPYC), summing to 36 s.", "r²SCAN relaxation (8 atoms, 294 k-points, 7 steps): 19 s on 4 vCPUs (AMD EPYC).", "r²SCAN relaxation (8 atoms, 726 k-points, 4 steps): 9 s on 16 vCPUs (AMD EPYC).", "r²SCAN single point with band energies (8 atoms, 384 k-points, bands at 186 k-points): 9 s on 4 vCPUs (AMD EPYC).", "Together these used 7.5 vCPU-minutes."]}}